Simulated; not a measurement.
{"formula": "Ca12Ag6Sn", "space_group": "Im-3", "property": "Bader charges", "method": {"name": "r²SCAN, with Bader's analysis of an all-electron density by linearised augmented plane waves (LAPW), on the structure that was relaxed by PAW", "program": "The DFT code, after a first analysis in the DFT code", "known_error": "LAPW is used since a first analysis by PAW showed a very flat density between the atoms. There a small change of the density can create, remove or multiply the electrons outside the atoms, and the DFT code warns that even a small error or strain can change an atom's charge by over 1 e. We give no figure for LAPW's own error, and these values are for one functional, one volume and one k-mesh, and for its default basis. A larger basis can still change or remove a faint maximum."}, "notes": ["A Bader charge is not an oxidation state: in a salt it's usually smaller, and in an alloy it also counts how the atoms share the space.", "Our own script averages the atoms' charges, and gives any maximum of the density on a bond between two like atoms of a non-metal or metalloid to those atoms.", "Electrons between the atoms, as in an electride, count as an atom's unless the density has a maximum there.", "The values leave out spin–orbit coupling."], "structure": {"cell": {"a": 10.485}, "sites": [["Ca", "24g", 0, 0.1823, 0.2912], ["Ag", "12e", 0.1296, 0, 0.5], ["Sn", "2a", 0, 0, 0]], "relaxed_in": "r²SCAN", "starting_structure": "a calculated one from the Alexandria database"}, "values": {"mean_charges_e": {"Ca": 1.21, "Ag": -1.93, "Sn": -2.99}, "mean_basin_volumes_Å3": {"Ca": 19.0, "Ag": 46.4, "Sn": 70.2}}, "ground_state": {"method": "r²SCAN", "program": "dft", "energy_above_hull_meV_per_atom": 55, "magnetic_order": "none"}, "notes_on_the_results": {"notes": ["LAPW finds under 0.02 electrons per formula unit in maxima of the density that belong to no atom, but a small change of the density could enlarge them.", "A run by PAW on the same build, with a cutoff of 700 eV, has no electrons outside the atoms, and the same charges within 0.01 e."]}, "run_times": {"this_property": ["r²SCAN single point with Bader charges (19 atoms, 6×6×6 k-mesh): 28 s on 16 vCPUs (Intel Xeon).", "r²SCAN all-electron LAPW single point with Bader charges (19 atoms, 6×6×6 k-mesh): 2.3 min on 4 vCPUs (Intel Xeon).", "r²SCAN single point with Bader charges (19 atoms, 6×6×6 k-mesh, 700 eV cutoff): 60 s on 4 vCPUs (Intel Xeon).", "Together these used 21 vCPU-minutes."]}}